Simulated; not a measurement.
{"formula": "NaBa3FeO6", "space_group": "R-3c", "property": "relaxed structure and formation energy", "method": {"name": "r²SCAN+U (U = 2.5 eV on Fe)", "program": "dft", "known_error": "On oxides and halides with a U in our tests, it missed measured formation enthalpies by 0.03 eV per atom and volumes by 1% on average. Its competing phases and elements may have used any of our builds. Put on one zero, their energies agreed within 0.13 meV per atom in nine of ten, but about one magnetic run in fifty ended in another state."}, "notes": ["A learned potential took the relaxation's first steps, and DFT finished it. No distortion of lower symmetry was looked for, except any that an order of spins or orbitals brings, so the crystal may be unstable against one.", "The hull is built from a list of measured and predicted phases of these elements, in the same method. Most of those were relaxed by a learned potential and then loosely by DFT, which in a few left the potential's cell as it was.", "The energies of the metals with a U, and of O₂, F₂ and Cl₂, each have a shift that is fitted to measured formation enthalpies.", "The formation energy is relative to bcc Na, bcc Ba, Fe's fitted energy and O₂'s fitted energy.", "Our list of phases has no other structure of this formula, so none was compared.", "In our tests on oxides, the gap in r²SCAN with a U missed measured ones by 0.5 eV on average, and was about as often too wide as too narrow.", "r²SCAN+U can choose the wrong magnetic order, or give one to a crystal that really has none."], "structure": {"cell": {"a": 10.019, "c": 11.745}, "sites": [["Na", "6a", 0, 0, 0.25], ["Ba", "18e", 0.3561, 0, 0.25], ["Fe", "6b", 0, 0, 0], ["O", "36f", 0.0142, 0.1611, 0.4043]], "relaxed_in": "r²SCAN+U (U = 2.5 eV on Fe)", "before_relaxation": {"source": "a guess, made by putting other elements into another crystal's structure, and relaxing or resizing it with learned potentials", "space_group": "R-3c", "cell": {"a": 9.976, "c": 11.778}, "sites": [["Na", "6a", 0, 0, 0.25], ["Ba", "18e", 0.3557, 0, 0.25], ["Fe", "6b", 0, 0, 0], ["O", "36f", 0.0136, 0.1602, 0.4048]]}}, "values": {"formation_energy_eV_per_atom": -2.333, "energy_above_hull_meV_per_atom": 0, "band_gap_eV": 1.58, "gap_is_direct": true, "least_direct_gap_eV": 1.58, "density_g_per_cm3": 5.73, "volume_Å3_per_atom": 15.47, "magnetic_order": "antiferromagnetic", "kind_of_order_is_decided_in_this_method": true, "net_moment_μB_per_formula_unit": 0.0, "dimensions_of_bonding": 3, "is_polar": false, "nearest_neighbours_Å": {"Fe–O": 1.91, "Na–O": 2.38, "Ba–O": 2.69}, "neighbours": {"Na": "6 O at 2.38 Å [distorted NaO₆ trigonal prism]", "Ba": "8 O at 2.69 to 2.83 Å", "Fe": "6 O at 1.91 Å [FeO₆ octahedron]", "O": "1 Fe at 1.91 Å, 1 Na at 2.38 Å and 4 Ba at 2.69 to 2.83 Å"}, "shortest_distances_of_other_pairs_Å": {"Na–Fe": 2.94, "Ba–Fe": 3.38, "Na–Ba": 3.57, "Ba–Ba": 3.78}, "lowest_mixture_of_other_formulas": [{"formula": "NaBa4Fe2O9", "space_group": "P321", "share_of_atoms": 0.623, "formation_energy_eV_per_atom": -2.306, "structure_is_by_analogy": true}, {"formula": "BaO", "space_group": "Fm-3m", "share_of_atoms": 0.182, "formation_energy_eV_per_atom": -2.833, "structure_is_from": "the Materials Project"}, {"formula": "Na4FeO4", "space_group": "P-1", "share_of_atoms": 0.117, "formation_energy_eV_per_atom": -1.612, "structure_is_from": "the Materials Project"}, {"formula": "BaO2", "space_group": "I4/mmm", "share_of_atoms": 0.078, "formation_energy_eV_per_atom": -2.186, "structure_is_from": "the Materials Project"}], "energy_above_that_mixture_meV_per_atom": -22}, "notes_on_the_results": {"notes": ["Through its 6 O, Na shares faces with 2 Fe, edges with 9 Ba, and corners with 6 Ba. Through its 8 O, Ba shares faces with 4 Ba and 2 Fe, edges with 3 Na and 4 Ba, and corners with 2 Na, 4 Ba and 2 Fe. Through its 6 O, Fe shares faces with 2 Na and 6 Ba, and corners with 6 Ba.", "The relaxed crystal is itself among the listed phases, one built by analogy with a form of NaBa₃PdO₆.", "Occupations of the d shells' natural orbitals, out of 1 for each spin, with U = 2.5 eV on Fe: Fe, majority 1.00 × 2, 0.99, 0.72 × 2 and minority 0.42 × 2, 0.20 × 2, 0.18.", "The band gap is direct, at the zone-boundary point k = (0.5, 0.5, 0). Here k is in the reciprocal axes of the conventional cell."]}, "run_times": {"relaxation_and_ground_state": ["The learned potential PET-OMat, first guess at the structure, which DFT may not use (22 atoms): 12 s on 4 vCPUs (AMD EPYC).", "r²SCAN+U single point, 4 runs (22 atoms, 32 k-points, spin-polarised): from 27 s to 40 s on 4 vCPUs (Intel Xeon), summing to 2.1 min.", "r²SCAN+U single point, 12 runs (spin-polarised): from 7 s (44 atoms, 16 k-points, light settings) to 33 s (44 atoms, 54 k-points, light settings) on 16 vCPUs, summing to 4.2 min.", "r²SCAN+U relaxation (22 atoms, 32 k-points, spin-polarised, 5 steps): 9 s on 16 vCPUs (Intel Xeon).", "r²SCAN+U single point (22 atoms, 32 k-points, light settings): 21 s on 4 vCPUs (Intel Xeon).", "r²SCAN+U single point with band energies, 2 runs (22 atoms, 128 k-points, spin-polarised): 23 s (bands at 14 k-points) and 37 s (bands at 32 k-points) on 16 vCPUs (Intel Xeon).", "Together these used 96 vCPU-minutes."]}}